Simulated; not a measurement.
{"formula": "C18H17ClFNOS", "space_group": "P2_1", "property": "refractive index and optical absorption", "method": {"name": "r²SCAN+rVV10 by independent particles, moved to HSE06's gap, without excitons, local fields, phonons or spin–orbit coupling", "program": "dft", "known_error": "In our tests on three crystals of molecules or rare-gas atoms the refractive index was 6 to 9% too high, partly because their relaxed cells are denser than the measured ones."}, "notes": ["Local fields, which are strong in a molecule or a molecular ion, would lower the index most along its bonds, and can halve the birefringence, though they hardly changed a carbonate's.", "The onsets rest on HSE06's gap, which is too narrow in such crystals, and leave out excitons, which lower a real edge and so take back much of that error, or reverse it. In our two tests, that gap lay 0.3 and 0.4 eV above the measured edge of absorption.", "Coordinates of k are in the reciprocal axes of the conventional cell.", "The remaining notes are on the crystal's structure and ground state.", "In a crystal of molecules, the gap in r²SCAN+rVV10 was typically 35 to 45% narrower than by G₀W₀ in our tests."], "structure": {"cell": {"a": 9.774, "b": 8.475, "c": 10.398, "beta": 111.17}, "sites": [["C", "2a", -0.006, 0, 0.2584], ["C", "2a", 0.0349, 0.8037, 0.4838], ["C", "2a", 0.1023, 0.3099, 0.6222], ["C", "2a", 0.1213, 0.4093, 0.7337], ["C", "2a", 0.1318, 0.9942, 0.3647], ["C", "2a", 0.1502, 0.8949, 0.478], ["C", "2a", 0.1645, 0.0925, 0.991], ["C", "2a", 0.1779, 1.0017, 0.8846], ["C", "2a", 0.2233, 0.6128, 0.2774], ["C", "2a", 0.2369, 0.4889, 0.3898], ["C", "2a", 0.2467, 0.1713, 0.2429], ["C", "2a", 0.2581, 0.0695, 0.127], ["C", "2a", 0.2864, 0.8881, 0.9156], ["C", "2a", 0.3727, 0.4065, 0.1776], ["C", "2a", 0.3732, 0.2909, 0.2913], ["C", "2a", 0.3692, 0.3868, 0.4125], ["C", "2a", 0.3687, 0.9564, 0.1558], ["C", "2a", 0.3828, 0.8659, 0.0504], ["H", "2a", 0.0243, 0.5738, 0.8312], ["H", "2a", 0.0524, 0.7262, 0.5714], ["H", "2a", 0.081, 0.1837, 0.9675], ["H", "2a", 0.1069, 1.0189, 0.778], ["H", "2a", 0.1252, 0.6844, 0.2587], ["H", "2a", 0.1926, 0.2392, 0.6168], ["H", "2a", 0.138, 0.416, 0.3586], ["H", "2a", 0.1444, 0.2382, 0.2022], ["H", "2a", 0.2272, 0.4167, 0.8169], ["H", "2a", 0.2567, 0.8895, 0.5608], ["H", "2a", 0.248, 0.5476, 0.4865], ["H", "2a", 0.3177, 0.6926, 0.3116], ["H", "2a", 0.3481, 0.0417, 0.4223], ["H", "2a", 0.3798, 0.3425, 0.0893], ["H", "2a", 0.4447, 0.9377, 0.2603], ["H", "2a", 0.4682, 0.484, 0.2164], ["H", "2a", 0.4778, 0.2266, 0.326], ["O", "2a", 0.4763, 0.392, 0.5194], ["N", "2a", 0.2487, 0.0868, 0.3649], ["S", "2a", 0.2081, 0.5243, 0.1146], ["Cl", "2a", 0.4794, 0.2269, 0.9152], ["F", "2a", 0.3001, 0.7984, 0.8144]], "relaxed_in": "r²SCAN+rVV10", "starting_structure": "a measured one from the Crystallography Open Database"}, "values": {"refractive_index_at_long_wavelengths": 1.75, "electronic_permittivity": 3.06, "refractive_index_at_589_nm": 1.79, "refractive_index_at_589_nm_by_polarisation": {"along b": 1.75, "at 33° from c": 1.76, "at 54° from a": 1.86}, "birefringence_at_long_wavelengths": 0.096, "birefringence_at_589_nm": 0.103, "abbe_number": 24, "onset_of_direct_absorption_at_1_per_μm_eV": 3.9, "onset_above_band_gap_eV": 0.03, "onset_of_direct_absorption_at_10_per_μm_eV": 4.03, "direct_absorption_at_589_nm_per_μm": 0, "efficiency_of_an_ideal_solar_cell_0.5_μm_thick_by_direct_absorption_percent": 0.1}, "ground_state": {"method": "r²SCAN+rVV10", "program": "dft", "energy_above_hull_meV_per_atom": 222, "magnetic_order": "none"}, "notes_on_the_results": {"notes": ["Every transition is moved up by 0.92 eV, which makes the least direct gap 3.90 eV, as in HSE06. The band gap in HSE06 is 3.87 eV, and without phonons nothing is absorbed between the two.", "The transition across r²SCAN+rVV10's least direct gap, at the zone-boundary point k = (0.5, 0, −0.5), is weak: its Kane energy 2|p|²/m is 0.10 eV, as a mean over polarisations. The first transition at that point whose mean Kane energy is 1 eV or more lies 1.45 eV higher.", "Some polarisation reaches 1 per μm at 3.90 eV, and at 4.36 eV all of them do, a spread of 0.46 eV. The first polarisation lies along b and the last at 33° from a, 90° apart. In between, the strongest absorption falls back to 0.01 per μm, at 4.28 eV.", "Up to 11 eV, the mean ε₂, smoothed by 0.1 eV, has 6 peaks, of which the lowest in energy and the most prominent are 0.63 at 4.1 eV, 3.6 at 5.5 eV, 3.5 at 6.0 eV and 2.1 at 6.8 eV.", "The remaining notes are on the crystal's structure and ground state.", "Its volume ends 6% smaller than in the measured structure from which it began. The calculation leaves out thermal and zero-point expansion."]}, "run_times": {"this_property": ["HSE06 single point with band energies (80 atoms, 12 k-points, bands at 6 k-points): 66 s on 32 vCPUs (Intel Xeon).", "r²SCAN+rVV10 single point with independent-particle optics (80 atoms, 24 k-points, 12-point k-mesh for the optics, 314 bands, k·p interpolation between the k-points): 71 s on 16 vCPUs (AMD EPYC).", "r²SCAN+rVV10 single point with independent-particle optics (80 atoms, 24 k-points, 1 k-point for the optics, 112 empty bands): 64 s on 16 vCPUs (Intel Xeon).", "Together these used 71 vCPU-minutes."]}}